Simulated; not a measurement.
{"formula": "K2SeO4", "space_group": "Pnma", "property": "spin–orbit splittings at the band edges", "method": {"name": "r²SCAN with spin–orbit coupling", "program": "dft", "known_error": "In our tests on 11 semiconductors with no atom heavier than tellurium, r²SCAN's split-off energies were typically 5% under the measured ones (in Carrier and Wei, arXiv:cond-mat/0403409), while its gaps are usually too narrow, and its spin splittings have had only one test against measurement (Sakano et al., arXiv:1205.3005)."}, "notes": ["The bands, and so the gap, were made self-consistent with spin–orbit coupling, with no atom moved.", "The crystal has an inversion, which with time reversal keeps every level twofold, so no band's spins are split.", "The remaining notes are on the crystal's structure and ground state.", "The gap in r²SCAN is typically 20 to 30% too narrow, by our tests."], "values": {"r²SCAN_gap_without_the_coupling_eV": 4.76, "r²SCAN_gap_with_the_coupling_eV": 4.76, "valence_top_at": "Γ", "conduction_bottom_at": "Γ", "valence_spin_splitting_meV": 0, "valence_spin_splitting_coefficient_α_eV_Å": 0, "conduction_spin_splitting_meV": 0, "conduction_spin_splitting_coefficient_α_eV_Å": 0}, "structure": {"cell": {"a": 7.628, "b": 5.954, "c": 10.422}, "sites": [["K", "4c", 0.0043, 0.25, 0.2055], ["K", "4c", 0.3353, 0.25, 0.9183], ["Se", "4c", 0.2774, 0.25, 0.5795], ["O", "4c", 0.192, 0.25, 0.4336], ["O", "4c", 0.4922, 0.25, 0.5738], ["O", "8d", 0.2068, 0.024, 0.655]], "relaxed_in": "r²SCAN", "starting_structure": "a measured one from the Crystallography Open Database"}, "ground_state": {"method": "r²SCAN", "program": "dft", "energy_above_hull_meV_per_atom": 0, "magnetic_order": "none"}, "notes_on_the_results": {"notes": ["Without the coupling, neither edge is a threefold level that lies clear of the other bands, so no split-off energy is given."]}, "run_times": {"this_property": ["r²SCAN+SOC single point with band energies (28 atoms, 24 k-points, with a search for the band edges over many further k-points): 34 s on 16 vCPUs (AMD EPYC)."]}}